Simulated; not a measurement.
{"formula": "Na2Zn(OH)4", "space_group": "P2_1/c", "property": "effective masses", "method": {"name": "r²SCAN without spin–orbit coupling or phonons, as the bare bands' conductivity masses, averaged over each edge's carriers at 300 K", "program": "The DFT code and BoltzTraP2 26.3.1", "known_error": "We have no test on bands as narrow as its holes', whose masses depend strongly on the functional, and whose real carriers often hop as small polarons, while in our tests the electrons' masses of 12 semiconductors were 8% off HSE06's."}, "notes": ["A carrier's mass is the harmonic mean over directions.", "The distance to the next band is the least at one k-point, among the states within 0.1 eV of the edge.", "Coordinates of k are in the reciprocal axes of the conventional cell.", "The remaining notes are on the crystal's structure and ground state.", "The gap in r²SCAN is typically 20 to 30% too narrow, by our tests."], "caution": "The crystal's structure or ground state is in some doubt; see the notes after the results.", "values": {"electron_mass_mₑ": 0.46, "electron_masses_by_direction_mₑ": {"along b": 0.44, "at 15° from the normal to the bc plane": 0.46, "at 15° from c": 0.47}, "electron_density_of_states_mass_mₑ": 0.45, "effective_density_of_conduction_states_at_300_K_per_cm3": 7.6e+18, "conduction_bottom_at": "Γ", "distance_to_the_next_conduction_band_eV": 2.05, "hole_mass_mₑ": 11, "hole_masses_by_direction_mₑ": {"at 19° from a": 6.4, "along b": 17, "at 19° from the normal to the ab plane": 19}, "hole_density_of_states_mass_mₑ": 16, "effective_density_of_valence_states_at_300_K_per_cm3": 1.6e+21, "valence_top_at": "near k = (0, 0.27, 0)", "distance_to_the_next_valence_band_eV": 0.0}, "structure": {"cell": {"a": 7.775, "b": 6.411, "c": 10.917, "beta": 129.75}, "sites": [["Na", "4e", 0.0084, 0.0607, 0.2825], ["Na", "4e", 0.4852, 0.75, 0.9932], ["Zn", "4e", 0.1845, 0.246, 0.6319], ["O", "4e", 0.1291, 0.7338, 0.9456], ["O", "4e", 0.182, 0.174, 0.9603], ["O", "4e", 0.3283, 0.0228, 0.2895], ["O", "4e", 0.3259, -0.0076, 0.7593], ["H", "4e", 0.2092, 0.6724, 0.0503], ["H", "4e", 0.1827, 0.0233, 0.973], ["H", "4e", 0.2673, 0.602, 0.7253], ["H", "4e", 0.4526, 0.5283, 0.2628]], "relaxed_in": "r²SCAN", "starting_structure": "a measured one from the Crystallography Open Database"}, "ground_state": {"method": "r²SCAN", "program": "dft", "energy_above_hull_meV_per_atom": 0, "magnetic_order": "none"}, "notes_on_the_results": {"notes": ["The valence band comes within 0.02 eV of its top at Γ too.", "The remaining notes are on the crystal's structure and ground state.", "Its volume ends 5% smaller than in the measured structure from which it began, which is beyond the usual error."]}, "run_times": {"this_property": ["r²SCAN single point with band energies, 6 runs (44 atoms, 24 k-points): from 8 s (bands at 13 k-points) to 35 s (bands at 320 k-points) on 16 vCPUs (AMD EPYC), summing to 2.4 min.", "r²SCAN single point with band energies (44 atoms, 24 k-points, bands at 1 k-point): 16 s on 4 vCPUs (AMD EPYC).", "BoltzTraP2, band interpolation and Boltzmann transport (44 atoms, 14 bands, 487 irreducible k-points): 21 s on 4 vCPUs (Intel Xeon).", "Together these used 40 vCPU-minutes."]}}